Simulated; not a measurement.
{"formula": "MgSc2I6", "space_group": "C2/m", "property": "electric field gradients and quadrupole couplings", "method": {"name": "r²SCAN+rVV10", "program": "dft", "known_error": "In our tests on 74 crystals, none a known magnet or with a U, 83 quadrupole couplings lay typically 10% from the measured ones, but small ones can be far off, and in four salts with nearly degenerate d orbitals Fe's Mössbauer splittings were mostly 1.6 to 3 times too large."}, "notes": ["The gradients are for atoms at rest. Vzz is the tensor's principal value of largest size. A coupling is the size of eQVzz/h, for the isotope's tabulated quadrupole moment Q (Stone, IAEA, INDC(NDS)-0833, 2021). A site's number counts its element's sites in the structure's order.", "Spin–orbit coupling is left out, which can move the gradients at and beside I. In our tests it moved some heavy elements' by next to nothing, and Bi's in Bi₂Se₃ by over half.", "The gradients are those of the magnetic state, whose order, uneven filling of the orbitals or slight distortion can give a site a gradient or an asymmetry that the structure's symmetry forbids. Where it makes a site's atoms differ, the largest is given. An NQR line leaves out the hyperfine field of that order, which would split it.", "The remaining notes are on the crystal's structure and ground state.", "Without a U, the gap in r²SCAN+rVV10 of a compound with moments on an open d shell can be several times too narrow.", "r²SCAN+rVV10 can choose the wrong magnetic order, or give one to a crystal that really has none."], "caution": "Some of these results are doubtful; see the notes after them.", "structure": {"cell": {"a": 15.735, "b": 4.062, "c": 10.043, "beta": 108.92}, "sites": [["Mg", "2a", 0, 0, 0], ["Sc", "4i", 0.315, 0, 0.6362], ["I", "4i", 0.0381, 0, 0.3053], ["I", "4i", 0.3174, 0, 0.3482], ["I", "4i", 0.3631, 0, 0.9612]], "relaxed_in": "r²SCAN+rVV10", "starting_structure": "a calculated one from the Alexandria database"}, "values": {"sites": {"Mg": {"Vzz_1e21_V_per_m2": 0.31, "asymmetry": 0.34, "isotope": "25Mg", "quadrupole_coupling_size_MHz": 1.49, "highest_NQR_line_MHz": 0.438}, "Sc": {"Vzz_1e21_V_per_m2": 1.18, "asymmetry": 0.88, "isotope": "45Sc", "quadrupole_coupling_size_MHz": 6.25, "highest_NQR_line_MHz": 1.23}, "I1": {"Vzz_1e21_V_per_m2": 7.15, "asymmetry": 0.65, "Vzz_axis": "at 59° to its shortest bond (to Mg)", "isotope": "127I", "quadrupole_coupling_size_MHz": 119, "highest_NQR_line_MHz": 33.3}, "I2": {"Vzz_1e21_V_per_m2": -8.34, "asymmetry": 0.9, "Vzz_axis": "at 54° to its shortest bond (to Sc)", "isotope": "127I", "quadrupole_coupling_size_MHz": 139, "highest_NQR_line_MHz": 37.3}, "I3": {"Vzz_1e21_V_per_m2": -4.76, "asymmetry": 0.67, "Vzz_axis": "at 61° to its shortest bond (to Mg)", "isotope": "127I", "quadrupole_coupling_size_MHz": 79.3, "highest_NQR_line_MHz": 22.1}}}, "ground_state": {"method": "r²SCAN+rVV10", "program": "dft", "energy_above_hull_meV_per_atom": 1, "magnetic_order": "antiferromagnetic", "kind_of_order_is_decided_in_this_method": false}, "notes_on_the_results": {"notes": ["By Löwdin's projections, I1's p orbital along the axis of Vzz holds 1.79 electrons, and the two across it 1.83 each on average; I2's p orbital along the axis of Vzz holds 1.79 electrons, and the two across it 1.75 each on average; I3's p orbital along the axis of Vzz holds 1.88 electrons, and the two across it 1.85 each on average. These counts move charge from anions to cations, so they compare only between sites with like neighbours, and to about 0.03 electron. In our tests an imbalance of under 0.2 electron followed the gradient poorly.", "Where the asymmetry is near 1, Vzz's sign and axis say little.", "The remaining notes are on the crystal's structure and ground state.", "The magnetic order is undecided, since the lowest states are too close to rank with confidence.", "The ground state's band edges weren't searched for again with spin–orbit coupling, so its gap with that may be too wide."]}, "run_times": {"this_property": ["r²SCAN+rVV10 single point with electric field gradients (18 atoms, 80 k-points, spin-polarised): 91 s on 16 vCPUs (Intel Xeon).", "r²SCAN+rVV10 single point (18 atoms, 80 k-points, spin-polarised): 83 s on 16 vCPUs (Intel Xeon).", "Together these used 46 vCPU-minutes."]}}